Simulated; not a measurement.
{"formula": "Zr4Ir", "space_group": "I4/m", "property": "relaxed structure and formation energy", "method": {"name": "r²SCAN", "program": "dft", "known_error": "On alloys and other crystals with few anions or none in our tests, it missed measured formation enthalpies by 0.05 eV per atom and volumes by 1.5% on average. Its competing phases and elements may have used any of our builds. Put on one zero, their energies agreed within 0.13 meV per atom in nine of ten, but about one magnetic run in fifty ended in another state."}, "notes": ["A learned potential took the relaxation's first steps, and DFT finished it. No distortion of lower symmetry was looked for, except any that an order of spins or orbitals brings, so the crystal may be unstable against one.", "The values with spin–orbit coupling rest on a further run, with no atom moved. All the others leave it out.", "The hull is built from a list of measured and predicted phases of these elements, in the same method. Most of those were relaxed by a learned potential and then loosely by DFT, which in a few left the potential's cell as it was.", "In our tests the cohesive energies of 22 transition metals missed by 0.4 eV per atom on average, and a compound carries its elements' errors in proportion.", "The states at the Fermi level are averaged over about 0.1 eV.", "The formation energy is relative to ω-Zr (lower in r²SCAN than its usual form) and fcc Ir.", "Our list of phases has no other structure of this formula, so none was compared."], "structure": {"cell": {"a": 7.829, "c": 3.398}, "sites": [["Zr", "8h", 0.2216, 0.4139, 0], ["Ir", "2a", 0, 0, 0]], "relaxed_in": "r²SCAN", "before_relaxation": {"source": "a calculated one from the Alexandria database", "space_group": "I4/m", "cell": {"a": 7.859, "c": 3.387}, "sites": [["Zr", "8h", 0.2198, 0.4132, 0], ["Ir", "2a", 0, 0, 0]]}}, "values": {"formation_energy_eV_per_atom": -0.4, "energy_above_hull_meV_per_atom": 59, "cohesive_energy_eV_per_atom": 6.38, "band_gap_eV": 0.0, "states_at_fermi_level_per_eV_per_atom": 1.03, "unenhanced_sommerfeld_coefficient_mJ_per_K2_per_mol_of_atoms": 2.43, "density_g_per_cm3": 8.88, "volume_Å3_per_atom": 20.83, "magnetic_order": "none", "formation_energy_with_spin_orbit_eV_per_atom": -0.396, "band_gap_with_spin_orbit_eV": 0.0, "states_at_fermi_level_with_spin_orbit_per_eV_per_atom": 1.04, "dimensions_of_bonding": 3, "is_polar": false, "nearest_neighbours_Å": {"Zr–Ir": 2.84}, "neighbours": {"Zr": "2 Ir at 2.84 Å and 11 Zr at 3.11 to 3.72 Å [1 more Ir at 3.68 Å]", "Ir": "8 Zr at 2.84 Å [cube]"}, "shortest_distances_of_other_pairs_Å": {"Ir–Ir": 3.4}, "lowest_mixture_of_other_formulas": [{"formula": "Zr2Ir", "space_group": "Pnma", "share_of_atoms": 0.6, "formation_energy_eV_per_atom": -0.765, "structure_is_from": "Alexandria"}, {"formula": "Zr", "share_of_atoms": 0.4}], "energy_above_that_mixture_meV_per_atom": 59}, "notes_on_the_results": {"notes": ["The relaxed crystal is itself among the listed phases, one from Alexandria.", "No lower state came from starting with parallel or opposed spins."]}, "run_times": {"relaxation_and_ground_state": ["The learned potential PET-MAD, first guess at the structure, which DFT may not use (5 atoms): 11 s on 4 vCPUs (AMD EPYC).", "r²SCAN single point, 16 runs: from 6 s (5 atoms, 81 k-points, spin-polarised) to 20 s (5 atoms, 375 k-points, spin-polarised, light settings) on 4 vCPUs (AMD EPYC), summing to 3.4 min.", "r²SCAN single point, 2 runs (10 atoms, 192 k-points, spin-polarised, light settings): 10 to 15 s each on 16 vCPUs (AMD EPYC).", "r²SCAN relaxation (5 atoms, 375 k-points, 5 steps): 12 s on 4 vCPUs (AMD EPYC).", "r²SCAN single point with band energies (5 atoms, 648 k-points, bands at 317 k-points): 13 s on 4 vCPUs (AMD EPYC).", "r²SCAN single point with density of states (5 atoms, 192 k-points, 1,536-point k-mesh for the density of states): 10 s on 4 vCPUs (AMD EPYC).", "r²SCAN+SOC single point with density of states (5 atoms, 192 k-points, 1,536-point k-mesh for the density of states): 11 s on 16 vCPUs (AMD EPYC).", "Together these used 26 vCPU-minutes."]}}